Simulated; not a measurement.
{"property": "core-level binding energies and their shifts (XPS)", "surface": "fluorinated monoclinic HfO₂(001), with 7.6 bridging F per nm²", "species": "SiMe3(NMe2) ((dimethylamino)trimethylsilane), adsorbed whole. Its N is bonded to 1 Hf of the surface.", "structure_from": "r²SCAN+rVV10 in our DFT code relaxed it, after a search with a learned potential. It's the lowest structure found in which the adsorbate stays whole, and its reactions, which may lead lower, weren't searched for. In that functional it lies at -1.32 eV from the clean slab and the free adsorbate.", "series": ["Core levels after adsorption of trimethylsilyl compounds, Me3SiX, on fluorinated monoclinic HfO₂(001), with 7.6 bridging F per nm², changing the group X", "Core levels after adsorption of SiMe3(NMe2) on monoclinic HfO₂(001), changing how the surface is ended"], "slab": "The slab was cut from the bulk crystal, with 4 trilayers, of which the lowest is held. Water was split on it, at places that were sought with the learned potential PET-MAD and ranked in r²SCAN+rVV10, and each OH was then replaced by F. Its back has the same ending, which is held too. Here its cell has 16 F, 56 O, 32 Hf, Si, 5 C, 15 H and N in all, on 1.06 nm², which makes 0.95 of the added species per nm². A form in which half of the F have changed places with O is lower by about 0.01 eV for each F. The clean face is metastable, as a rearranged form of a slab of 104 atoms lies about 0.2 eV lower in r²SCAN+rVV10.", "definition": "A binding energy is the energy that takes one electron out of that atom's core shell, with the other electrons relaxed and the nuclei held, as in the main line of an X-ray photoelectron spectrum (XPS). It counts from the clean face's vacuum level, with the substrate's own lines held where they are on the clean face, as spectra are aligned in practice. A measured spectrum counts from the sample's Fermi level, and so lies several eV lower, so it's the distances between the lines here, the substrate's included, that compare with one. A shift is this line less the other, so that a positive one is a higher binding energy. Its initial-state part is the change in the depth of the shell's Kohn–Sham level without a hole, and its final-state part is the rest, which is negative where the hole is better screened. Satellites, multiplets and vibrations are left out.", "method": "Plane-wave PAW DFT in VASP 6.6.1, in r²SCAN, HSE06 and PBEsol, all on that one structure, with a cutoff of 450 eV, real-space projectors, Gaussian smearing of 0.05 eV, the Γ point, and the Coulomb kernel cut off across the vacuum. The PAW files are F, O, Hf_sv_GW, Si_GW, C, H and N_GW. Each energy is the difference of two self-consistent total energies, with and without the hole (ΔSCF). The hole is spherical and has no spin, and the rest of the core is frozen. The runs have no spin. The electron leaves the slab. Our own classical correction turns the thin slab, with a hole in every cell, into a thick solid with one hole. It treats the hole as a charge in a layered dielectric (after Komsa and Pasquarello, Phys. Rev. Lett. 110, 095505, 2013), whose permittivity is the slab's own answer to a field in r²SCAN. With a hole the bands' fillings are held, with few or no empty bands, so VASP's warnings of too few bands and of their order are expected. The energy is minimised until a step gains under 3 meV, or for at most 16 steps (twice, if those still gain over 30), in PBEsol from the ground state's orbitals, and then in each other functional from the last one's. That aims at the state which grows out of the ground state, though where the hole pulls an empty level down, electrons can drift into it. Charges are Bader's, from critic2, and count the hole's own. They're only a rough guide to a shift, since a hole makes its atom's basin swell, and the border between two atoms of one element moves easily. So a species' gain of Bader electrons overstates what the hole draws from the slab, most of all where its atom is bonded to the surface. A bond here is a distance within about 0.4 Å of the sum of two covalent radii.", "scale": "The calculation gives only differences, so each functional is made to match one measured line of each element, which no shift depends on: Si 2p3/2 at 107.1 eV in SiH4 gas (our estimate from the 107.3 eV that Ozaki et al., 2016 give for Si 2p, which we take for the doublet's centre); N 1s at 405.52 eV in NH3 gas (as given by Jana and Herbert, 2023); C 1s at 290.84 eV in CH4 gas (as given by Wang and Chong, 2025); Hf 4f7/2 at 14.2 eV from the Fermi level in hafnium (as given by the X-Ray Data Booklet), with HSE06 made to match r²SCAN on HfCl4 gas instead; O 1s at 539.9 eV in H2O gas (as given by Ozaki et al., 2016). ", "known_errors": "Our lab check was on OH, water and small molecules on oxides, half of them on TiO₂. r²SCAN missed 14 measured shifts between two lines of one element in one sample by 0.30 eV on average, or 11% of their mean size (HSE06 by 0.31 eV and PBEsol by 0.29 eV), and by 1.1 at most, and had the right sign in 14 of the 14 of 0.2 eV or more. It missed 4 distances between lines of unlike elements by 0.34 eV on average, or 0.16% (HSE06 by 0.26 eV and PBEsol by 0.53 eV), and by 0.5 at most. That met our own marks. It had no case like this one, with such a species on this sort of substrate, so these values' errors may be larger. A transition metal's own line in a compound is less sure: r²SCAN missed 6 measured shifts of Ti, Cr, Fe and Co between gases by 0.45 eV on average, or 18% (HSE06 by 0.30 eV). The scale of Hf is set in a metallic crystal, and carries over to other materials less well. On such scales r²SCAN's binding energies of gases were off from measurements by -0.1 to +0.1 eV for Sn, -1.2 to -0.3 eV for Ti, -1.1 to -0.3 eV for Cr, +0.3 to +0.4 eV for Fe and +0.2 to +0.9 eV for Co (at most 0.3%), and no other element was tested. A distance between such a line and another element's has that error too, and shifts between like compounds should be surer. On the molecules by which we chose the PAW files, r²SCAN's shifts differed on average from those of all-electron PySCF, whose whole core relaxes, by 0.18 eV for Si (7%; 6 molecules; 0.11 eV in the final-state part alone), 0.04 eV for N (1%; 8 molecules; 0.02 eV in the final-state part alone), 0.05 eV for C (1%; 10 molecules; 0.03 eV in the final-state part alone), 0.04 eV for Hf (2%; 3 molecules; 0.25 eV in the final-state part alone) and 0.03 eV for O (2%; 8 molecules; 0.05 eV in the final-state part alone). In tests on a few insulators and semiconductors, a line moved by 0.03 eV on average and 0.16 at most with the holes twice as far apart, at the same coverage (21 holes, in PBEsol); by 0.03 eV on average and 0.10 at most with a thicker slab (9 holes, in PBEsol); by 0.01 eV on average and 0.08 at most with a finer k-mesh (15 holes, in PBEsol); by 0.03 eV on average and 0.13 at most with a cutoff of 600 eV and exact projectors (9 holes, in r²SCAN). Between our thin slabs of one compound, the distance of the substrate's own lines from each other varies by up to about 0.4 eV (0.7 in SrTiO₃). No shift of a surface species from a free molecule was checked against measurements, and such a one also has the error of the face's vacuum level. The lines are for this coverage, and include the field of the species in the other cells. In three PBEsol tests outside metals, a quarter of the coverage moved a line by 0.14 to 0.37 eV, or 14 to 27% of the species' change to the vacuum level. A line also depends on its structure: bonds 0.02 Å shorter moved one molecule's Hf 4f by 0.22 eV.", "substrate": {"about": "Its own lines are of a hole on one atom near the clean slab's middle, which is only 5 Å under its outermost atoms, moved by their initial-state shifts to the mean of that element's atoms there.", "binding_energy_eV": {"Hf 4f7/2": {"r²SCAN": 22.56, "HSE06": 22.59, "PBEsol": 22.15}, "O 1s": {"r²SCAN": 536.44, "HSE06": 536.48, "PBEsol": 536.52}}, "standard_deviation_of_those_atoms'_levels_in_r²SCAN_eV": {"Hf": 0.04, "O": 0.17}, "electronic_permittivity_in_the_slab's_middle_in_r²SCAN": 4.3, "change_of_the_vacuum_level_from_the_clean_face's_in_r²SCAN_eV": -0.97}, "lines": [{"line": "Si 2p3/2", "atom": "Si1", "which_is": "Si in SiMe3(NMe2), bonded to N and 3 C", "atoms_like_it_with_itself": 1, "bond_lengths_ang": {"N": [1.84], "C": [1.86, 1.86, 1.88]}, "height_over_the_clean_face's_outermost_heavy_atom_ang": 2.7, "binding_energy_eV": {"r²SCAN": 106.33, "HSE06": 106.39, "PBEsol": 106.29}, "shifts": [{"from": "free SiMe3(NMe2)'s Si bonded to N and 3 C", "eV": {"r²SCAN": 0.47, "HSE06": 0.51, "PBEsol": 0.43}, "initial-state_part_in_r²SCAN_eV": 1.44, "final-state_part_in_r²SCAN_eV": -0.97}], "in_r²SCAN": {"bader_charge_without_and_with_the_hole_e": [2.84, 2.0], "species'_gain_of_bader_electrons_with_the_hole": 0.1, "correction_for_the_hole's_images_already_included_eV": 3.65}}, {"line": "N 1s", "atom": "N2", "which_is": "N in SiMe3(NMe2), bonded to 2 C and Si, and to Hf of the surface", "atoms_like_it_with_itself": 1, "bond_lengths_ang": {"C": [1.49, 1.49], "Si": [1.84], "surface Hf": [2.49]}, "height_over_the_clean_face's_outermost_heavy_atom_ang": 1.5, "binding_energy_eV": {"r²SCAN": 404.64, "HSE06": 404.75, "PBEsol": 404.74}, "shifts": [{"from": "free SiMe3(NMe2)'s N bonded to 2 C and Si", "eV": {"r²SCAN": 0.9, "HSE06": 0.98, "PBEsol": 0.85}, "initial-state_part_in_r²SCAN_eV": 2.31, "final-state_part_in_r²SCAN_eV": -1.41}], "in_r²SCAN": {"bader_charge_without_and_with_the_hole_e": [-1.45, -1.29], "species'_gain_of_bader_electrons_with_the_hole": 0.15, "correction_for_the_hole's_images_already_included_eV": 3.48}}, {"line": "C 1s", "atom": "C3", "which_is": "C in SiMe3(NMe2), bonded to 3 H and N", "atoms_like_it_with_itself": 2, "bond_lengths_ang": {"H": [1.09, 1.09, 1.1], "N": [1.49]}, "height_over_the_clean_face's_outermost_heavy_atom_ang": 1.9, "binding_energy_eV": {"r²SCAN": 290.91, "HSE06": 290.97, "PBEsol": 290.85}, "shifts": [{"from": "free SiMe3(NMe2)'s C bonded to 3 H and N", "eV": {"r²SCAN": -0.25, "HSE06": -0.2, "PBEsol": -0.29}, "initial-state_part_in_r²SCAN_eV": 0.95, "final-state_part_in_r²SCAN_eV": -1.2}], "in_r²SCAN": {"bader_charge_without_and_with_the_hole_e": [0.23, -0.81], "species'_gain_of_bader_electrons_with_the_hole": 0.11, "range_of_the_like_atoms'_initial-state_shifts_from_this_one_eV": [0.0, 0.25], "correction_for_the_hole's_images_already_included_eV": 3.5}}, {"line": "C 1s", "atom": "C4", "which_is": "C in SiMe3(NMe2), bonded to 3 H and Si", "atoms_like_it_with_itself": 3, "bond_lengths_ang": {"H": [1.09, 1.09, 1.09], "Si": [1.86]}, "height_over_the_clean_face's_outermost_heavy_atom_ang": 2.3, "binding_energy_eV": {"r²SCAN": 289.64, "HSE06": 289.69, "PBEsol": 289.65}, "shifts": [{"from": "free SiMe3(NMe2)'s C bonded to 3 H and Si", "eV": {"r²SCAN": -0.04, "HSE06": -0.01, "PBEsol": -0.09}, "initial-state_part_in_r²SCAN_eV": 0.95, "final-state_part_in_r²SCAN_eV": -0.99}], "in_r²SCAN": {"bader_charge_without_and_with_the_hole_e": [-0.76, -1.4], "species'_gain_of_bader_electrons_with_the_hole": 0.07, "range_of_the_like_atoms'_initial-state_shifts_from_this_one_eV": [0.0, 0.18], "correction_for_the_hole's_images_already_included_eV": 3.59}}, {"line": "Hf 4f7/2", "atom": "Hf5", "which_is": "surface Hf bonded to 4 O and 2 F, and to N of the species", "atoms_like_it_with_itself": 1, "bond_lengths_ang": {"O": [1.93, 2.05, 2.18, 2.33], "F": [2.1, 2.15], "species N": [2.49]}, "height_over_the_clean_face's_outermost_heavy_atom_ang": -0.9, "binding_energy_eV": {"r²SCAN": 22.65, "HSE06": 22.7, "PBEsol": 22.23}, "shifts": [{"from": "the substrate's own line", "eV": {"r²SCAN": 0.09, "HSE06": 0.11, "PBEsol": 0.09}, "initial-state_part_in_r²SCAN_eV": -0.06, "final-state_part_in_r²SCAN_eV": 0.15}], "in_r²SCAN": {"bader_charge_without_and_with_the_hole_e": [2.66, 2.79], "correction_for_the_hole's_images_already_included_eV": 3.13}}], "agreement_of_the_functionals": {"shifts_whose_sign_they_agree_on": 3, "shifts_whose_sign_they_disagree_on": 0, "other_shifts_within_0.1_eV_of_zero_in_one_or_more": 2, "their_mean_span": "0.08 eV, or 23% of the shifts' mean size"}, "clean_face's_top_atoms'_binding_energies_in_r²SCAN_eV": ["Hf bonded to 4 O and 2 F, 1.1 Å deep: 22.73", "Hf bonded to 5 O and 2 F, 1.4 Å deep: 22.87"], "structure": {"about": "In Å, with z along the outward normal. The atoms with lines are numbered, and the rest of the species and the slab's nearest atoms follow.", "cell_ang": [[10.179, 0.0, 0.0], [0.0, 10.368, 0.0], [0.0, 0.0, 26.0]], "atoms": ["Si1 0.00 0.00 0.00", "N2 1.24 0.61 -1.21", "C3 2.53 -0.05 -0.85", "C4 -1.75 0.51 -0.36", "Hf5 0.62 0.39 -3.62", "C 0.42 0.77 1.66", "H 0.17 1.83 1.71", "H -0.20 0.26 2.41", "H 1.46 0.65 1.97", "H -2.36 0.22 0.50", "H -2.15 0.03 -1.25", "H -1.85 1.59 -0.49", "C 0.17 -1.85 0.18", "H -0.68 -2.20 0.77", "H 1.07 -2.12 0.73", "H 0.15 -2.38 -0.76", "C 1.44 2.06 -1.00", "H 0.51 2.60 -1.18", "H 2.20 2.44 -1.68", "H 1.80 2.27 0.01", "H 2.77 0.13 0.21", "H 3.33 0.36 -1.45", "H 2.47 -1.12 -1.01", "O -0.79 1.52 -2.93", "O 1.93 1.77 -4.37", "F -0.45 -1.14 -2.66", "F 2.30 -0.94 -3.41", "O 0.09 -1.11 -5.10", "O 4.49 1.52 -2.92", "F -0.35 4.07 -2.73", "O -0.40 1.42 -5.44", "F 7.35 -0.86 -3.37", "F 4.75 -1.11 -2.73", "F 2.28 4.34 -3.33", "O -0.60 -3.66 -2.92", "Hf 3.65 2.87 -4.09", "F 4.72 4.08 -2.71", "Hf -1.46 2.88 -4.13", "Hf 5.71 0.37 -3.87", "Hf -1.42 -2.32 -4.11", "Hf 1.18 2.49 -6.35", "Hf 3.68 -2.34 -4.12", "Hf -1.02 -0.12 -6.77"]}, "run_times": ["the ground state of a slab in VASP, in PBEsol and then r²SCAN and then HSE06, with its answer to a field (126 atoms): 2,245 s on 16 vCPUs (AMD EPYC).", "a core hole of a slab in VASP, in PBEsol and then r²SCAN and then HSE06, 5 runs (126 atoms): 1,611 to 2,850 s each on 16 vCPUs (AMD EPYC, Intel Xeon)."]}